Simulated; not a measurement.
{"formula": "ZrVO4", "space_group": "I4_1/a", "property": "relaxed structure and formation energy", "method": {"name": "r²SCAN+U (U = 1 eV on V)", "program": "dft", "known_error": "On oxides and halides with a U in our tests, it missed measured formation enthalpies by 0.03 eV per atom and volumes by 1% on average. Its competing phases and elements may have used one too. Put on one zero, their energies agreed within 0.13 meV per atom in nine of ten, but about one magnetic run in fifty ended in another state."}, "notes": ["A learned potential took the relaxation's first steps, and DFT finished it. No distortion of lower symmetry was looked for, except any that an order of spins or orbitals brings, so the crystal may be unstable against one.", "The hull is built from a list of measured and predicted phases of these elements, in the same method. Most of those were relaxed by a learned potential and then loosely by DFT, which in a few left the potential's cell as it was.", "The energies of the metals with a U, and of O₂, F₂ and Cl₂, each have a shift that is fitted to measured formation enthalpies.", "The formation energy is relative to ω-Zr (not its usual form), V's fitted energy and O₂'s fitted energy.", "In our tests on six oxides and oxyhalides of Ti or V with one d electron, the gap in r²SCAN with a U was 0.1 to 0.7 eV too narrow in three, but about 0.8 too wide in the three whose measured gaps are only 0.1 to 0.2 eV.", "r²SCAN+U can choose the wrong magnetic order, or give one to a crystal that really has none.", "A U can give moments to a compound with one d electron that really has none, as it does the metal SrVO₃, and VO₂, whose ions really pair."], "caution": "Some of these results are doubtful; see the notes after them.", "values": {"formation_energy_eV_per_atom": -3.124, "energy_above_hull_meV_per_atom": 29, "band_gap_eV": 0.64, "gap_is_direct": true, "least_direct_gap_eV": 0.64, "density_g_per_cm3": 5.35, "volume_Å3_per_atom": 10.67, "magnetic_order": "ferromagnetic", "kind_of_order_is_decided_in_this_method": false, "net_moment_μB_per_formula_unit": 1.0, "dimensions_of_bonding": 3, "is_polar": false, "nearest_neighbours_Å": {"V–O": 1.81, "Zr–O": 2.14}, "neighbours": {"Zr": "8 O (4 at 2.14 and 4 at 2.28 Å) [ZrO₈ triangular dodecahedron]", "V": "4 O at 1.81 Å [VO₄ tetrahedron, angles 103 to 123°]", "O": "1 V at 1.81 Å and 2 Zr at 2.14 and 2.28 Å"}, "shortest_distances_of_other_pairs_Å": {"Zr–V": 3.49, "Zr–Zr": 3.61, "V–V": 3.61}, "lowest_mixture_of_other_formulas": [{"formula": "ZrO2", "space_group": "P2_1/c", "share_of_atoms": 0.5, "formation_energy_eV_per_atom": -3.841, "structure_is_from": "the Materials Project"}, {"formula": "VO2", "space_group": "P2_1/c", "share_of_atoms": 0.5, "formation_energy_eV_per_atom": -2.465, "structure_is_from": "our own calculations"}], "energy_above_that_mixture_meV_per_atom": 29}, "structure": {"origin_choice": 2, "cell": {"a": 4.93, "c": 10.532}, "sites": [["Zr", "4a", 0, 0.25, 0.125], ["V", "4b", 0, 0.25, 0.625], ["O", "16f", 0.1773, 0.0194, 0.2927]], "relaxed_in": "r²SCAN+U (U = 1 eV on V)", "before_relaxation": {"source": "a calculated one from the Alexandria database", "space_group": "I4_1/a", "origin_choice": 2, "cell": {"a": 5.001, "c": 10.668}, "sites": [["Zr", "4a", 0, 0.25, 0.125], ["V", "4b", 0, 0.25, 0.625], ["O", "16f", 0.1795, 0.02, 0.2921]]}}, "notes_on_the_results": {"notes": ["Through its 8 O, Zr shares edges with 4 Zr, and corners with 8 V. Through its 4 O, V shares corners with 8 Zr.", "Another structure of this formula, one from Alexandria in space group P2/c, lies 23 meV per atom below the crystal. That structure has a formation energy of −3.147 eV per atom and 10.4 Å³ per atom, and is listed with 12 atoms in its primitive cell. On its own mesh of k-points, that structure's gap is 0.8 eV in r²SCAN+U (a full calculation may find another magnetic order, and a gap that differs by about 1 eV).", "The magnetic order is undecided, since the lowest states are too close to rank with confidence.", "The gap depends on the order: in r²SCAN+U and on the same k-points, another state, with opposed spins and no net moment, has a gap that is 0.26 eV wider.", "Occupations of the d shells' natural orbitals, out of 1 for each spin, with U = 1 eV on V: V, majority 0.97, 0.34, 0.26 × 3 and minority 0.30, 0.24 × 2, 0.20, 0.12.", "The electrons with a U may settle in several states, and this is the lowest that a search found in this cell.", "The band gap is direct, at Γ. Both edges of the gap belong to the majority spin."]}, "run_times": {"relaxation_and_ground_state": ["The learned potential PET-OMat, first guess at the structure, which DFT may not use (12 atoms): 9 s on 4 vCPUs (Intel Xeon).", "r²SCAN+U single point, 9 runs (12 atoms): from 7 s (144 k-points, light settings) to 24 s (288 k-points, spin-polarised) on 4 vCPUs (AMD EPYC), summing to 1.8 min.", "r²SCAN+U single point, 7 runs (spin-polarised): from 6 s (12 atoms, 432 k-points, light settings) to 61 s (48 atoms, 108 k-points, light settings) on 16 vCPUs (AMD EPYC), summing to 2.6 min.", "r²SCAN+U search for the lowest filling of the orbitals, 2 runs (12 atoms, 3×3×3 k-mesh, spin-polarised, light settings): 7 to 9 s each on 4 vCPUs (AMD EPYC).", "r²SCAN+U relaxation (12 atoms, 144 k-points, spin-polarised, 6 steps): 11 s on 16 vCPUs (AMD EPYC).", "r²SCAN+U single point with band energies (12 atoms, 288 k-points, bands at 143 k-points, spin-polarised): 11 s on 16 vCPUs (AMD EPYC).", "r²SCAN+U single point with band energies (12 atoms, 288 k-points, bands at 3 k-points, spin-polarised): 18 s on 4 vCPUs (AMD EPYC).", "Together these used 57 vCPU-minutes."]}}